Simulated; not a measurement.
{"title": "Br₂ breaking the Si–Si dimer bond of (*Si)₂(*SiH)SiH, on Si(100)-(2×1), with one H on each dimer atom", "sort": "cleavage of a dimer bond", "process": "chemical etching, by neutral molecules or atoms in a vacuum, with no ions, light or solvent", "equation": "(*Si)₂(*SiH)SiH + Br₂(g) → (*Si)₂SiHBr + *SiHBr", "notation": "A star marks an atom that is bound to the rest of the solid, a dot a dangling bond, and (g) one molecule or atom in the gas.", "surface": "Si(100)-(2×1), with one H on each dimer atom.", "molecules": ["Br₂, bromine"], "series": [{"series": "A molecule breaks one of a surface atom's bonds (the proton's relay: none; the surface: Si(100)-(2×1), with one H on each dimer atom; the site: 1; the bond: to *SiH (a dimer bond); the atom's end groups: H; the atom's bonds to the solid: 3)", "what_changes": "the etchant", "here": "Br₂"}, {"series": "A molecule breaks one of a surface atom's bonds (the etchant: Br₂; the proton's relay: none; the surface: Si(100)-(2×1), with one H on each dimer atom; the site: 1; the atom's end groups: H; the atom's bonds to the solid: 3; the kind of bond: one to the solid)", "what_changes": "the bond", "here": "to *SiH (a dimer bond)"}, {"series": "A molecule breaks one of a surface atom's bonds (the etchant: Br₂; the proton's relay: none; the surface: Si(100)-(2×1), with one H on each dimer atom; the site: 1; the bond: to *SiH (a dimer bond); the atom's bonds to the solid: 3)", "what_changes": "the atom's end groups", "here": "H"}, {"series": "A molecule breaks one of a surface atom's bonds (the etchant: Br₂; the proton's relay: none; the atom's end groups: H; the atom's bonds to the solid: 3; the kind of bond: one to the solid)", "what_changes": "the surface and its site, and where an atom has unlike bonds the one that breaks", "here": "Si(100)-(2×1), with one H on each dimer atom; site 1; (*Si)₂(*SiH)SiH; bond to *SiH (a dimer bond)"}], "method": {"slab": "The slab was cut from the bulk crystal, with 7 atomic layers and an H-capped back. The lowest 2 layers and their H are held. For this record DFT relaxed all but the 32 held atoms of the slab's 80 (Si₅₆H₂₄), in a periodic cell of 10.87 by 10.87 Å at 90° (1.18 nm²) that is 27.5 Å high.", "dft": "Plane-wave PAW DFT, with a cutoff of 510 eV (around which the plane waves fade out), a 2×2 mesh of k-points shifted from Γ by 0.5 and 0.5 of a step, Gaussian smearing of 0.01 eV and a dipole correction. Each gas is one molecule in a box, at the same cutoff. Structures were converged on r²SCAN+rVV10's own forces, to 0.03 eV/Å unless a doubt says otherwise, by our optimiser, in which a learned potential only chooses the next point. Each energy is then a single point with a search for lower electronic states, magnetic ones included. The values in HSE06-D3(BJ), rev-vdW-DF2, RPBE and ωB97M-V are such single points on r²SCAN+rVV10's structures, and not those methods' own minima or saddles. RPBE has no dispersion term, so can put a state that dispersion binds, as it does a large adsorbed molecule, far too high.", "search": "Paths were searched with the potential PET-MAD (PET-MAD-S 1.6, learned from r²SCAN without spin), with D3(BJ) added. From 1 choice of reacting atoms it relaxed 98 poses with the bonds half made, tried to climb from 5 of them to saddles, and drove the bonds from 10 other starts, and found 12 paths, repeats included. 6 of the lowest paths were then tried in DFT. The record gives one that runs downhill from the gas if there is one, and otherwise the lowest, preferring those without side reactions. Each saddle has a negative curvature in DFT, and was followed down on both sides. A lower path, or another reaction altogether, may exist. Any barrier between the gas and the path's start wasn't searched for in DFT. Beside those counts, a second search from 23 new starts, with another learned potential, offered DFT two further paths. The path that is given came from it. Paths that begin after some other reaction were refused. The lowest product was also sought by a second search, from new starts.", "zero_point_terms": "They are harmonic, from the vibrations of 10 atoms at and around the reacting bonds, with all the others held.", "warnings": "The optimiser's points go through the program's interface for dynamics, which can warn of a trajectory's energy whenever the search jumps to an unrelated structure. A real change of electronic state at a given structure shows against its single point, and is then listed as a doubt."}, "known_errors": ["Where 17 saddles from the same search were set against experiments, mostly for small molecules on silicon and metals, r²SCAN+rVV10's energy from the gas was off by 0.38 eV on average (70% of their mean size), and too low in 16. Against seven measured activation energies of eliminations from silanes, halodisilanes and germanes in the gas, r²SCAN+rVV10 with zero-point terms was off by 0.18 eV on average (8%), and missed our mark on the changes between like reactions (0.28 eV off, or about 100% of their mean size). On those molecules ωB97M-V (7%) and CCSD(T) (5%) met our marks. The highest step of one atom's removal didn't predict the measured activation energies of eight whole etches of Si and SiO₂, and missed our mark. Three of those, all by halogens or their atoms, had a stage for which no path to a stable product was found, and the other five were off by 0.8 eV on average (about 80%).", "In a random 44 steps with a whole barrier, a harder search from another seed moved that by a mean 0.04 eV (3%), and lowered no highest saddle by over 0.05 eV, but in two it found only a barrier 0.3 or 0.5 eV (5 or 48%) higher. Of eight with a partial or stray path, it lowered one by 1.05 eV (75% of those barriers' mean). Of 11 with no barrier, it gave a saddle in one. ", "Energies are electronic ones, extrapolated to no smearing, with no zero-point, thermal or entropy terms and no spin–orbit coupling. They hold for this slab and coverage, and the slab's size wasn't varied for this case."], "doubts": ["In this step both of the molecule's halves form new bonds. A step in which one atom is taken and the rest escapes as a radical wasn't searched, and may be easier.", "This is the flat monohydride, whereas a wafer that was last cleaned in HF is rougher and richer in H."], "reacting_bonds": {"mechanism_searched": "The reacting Si atom gains Br, and the Si atom from which it parts gains Br.", "site_and_mechanism": "directly", "bonds_to_form": ["Si49–Br81", "Si52–Br82"], "bonds_to_break": ["Br81–Br82", "Si49–Si52"]}, "outcome": "One saddle was found on the path.", "values": [{"quantity": "barrier", "definition": "The energy of the saddle less that of the adsorbed complex. The path itself starts 0.11 eV above the latter, and no barrier between those two was calculated.", "eV": {"r²SCAN+rVV10": 0.41, "HSE06-D3(BJ)": 0.55, "rev-vdW-DF2": 0.36, "RPBE": 0.42, "ωB97M-V": 0.78}, "agreement": "The slab's 4 methods with dispersion span 0.42 eV, or 102% of r²SCAN+rVV10's value.", "zero_point_term_to_add_eV": {"r²SCAN+rVV10": -0.01}}, {"quantity": "saddle's energy from the gas", "definition": "The energy of the saddle less that of the reactants apart. It's negative where the saddle lies below the gas's level.", "eV": {"r²SCAN+rVV10": 0.04, "HSE06-D3(BJ)": 0.12, "rev-vdW-DF2": -0.03, "RPBE": 0.5, "ωB97M-V": 0.57}, "agreement": "The slab's 4 methods with dispersion lie on both sides of zero, and span 0.60 eV. RPBE, without dispersion, has the same sign as r²SCAN+rVV10.", "zero_point_term_to_add_eV": {"r²SCAN+rVV10": 0.0}}, {"quantity": "reverse barrier", "definition": "The energy of the saddle less that of the path's end.", "eV": {"r²SCAN+rVV10": 2.7, "HSE06-D3(BJ)": 2.87, "rev-vdW-DF2": 2.41, "RPBE": 2.24, "ωB97M-V": 3.32}, "agreement": "The slab's 4 methods with dispersion span 0.91 eV, or 34% of r²SCAN+rVV10's value.", "zero_point_term_to_add_eV": {"r²SCAN+rVV10": -0.04}}, {"quantity": "largest rise", "definition": "Each method's own largest rise from one state to a later one, between the reactants and the products, among the states that it calculated. In r²SCAN+rVV10 it's from the adsorbed complex to the saddle.", "eV": {"r²SCAN+rVV10": 0.41, "HSE06-D3(BJ)": 0.55, "rev-vdW-DF2": 0.36, "RPBE": 0.5, "ωB97M-V": 0.78}, "agreement": "The slab's 4 methods with dispersion span 0.42 eV, or 102% of r²SCAN+rVV10's value.", "zero_point_term_to_add_eV": {"r²SCAN+rVV10": -0.01}}, {"quantity": "adsorption energy", "definition": "The energy of the adsorbed complex less that of the reactants apart. It's negative where the gas binds, before it reacts. Only places near the reacting sites were searched.", "eV": {"r²SCAN+rVV10": -0.36, "HSE06-D3(BJ)": -0.43, "rev-vdW-DF2": -0.39, "RPBE": 0.08, "ωB97M-V": -0.22}, "agreement": "The slab's 4 methods with dispersion agree on the sign, and span 0.21 eV, or 58% of r²SCAN+rVV10's value. RPBE, without dispersion, has the opposite sign to r²SCAN+rVV10.", "zero_point_term_to_add_eV": {"r²SCAN+rVV10": 0.01}}, {"quantity": "reaction energy", "definition": "The energy of the path's end less that of the reactants apart. It's negative where the step releases energy. The product is the minimum in which this path ends, and may not be the lowest.", "eV": {"r²SCAN+rVV10": -2.66, "HSE06-D3(BJ)": -2.76, "rev-vdW-DF2": -2.44, "RPBE": -1.73, "ωB97M-V": -2.75}, "agreement": "The slab's 4 methods with dispersion agree on the sign, and span 0.32 eV, or 12% of r²SCAN+rVV10's value. RPBE, without dispersion, has the same sign as r²SCAN+rVV10.", "zero_point_term_to_add_eV": {"r²SCAN+rVV10": 0.04}}, {"quantity": "reaction energy to the lowest product found", "definition": "The same equation's energy, to the lowest product found, which was built from another form of it by exchanging the places of unlike groups on one or two atoms, and relaxed by DFT. No path to that product was calculated. This case's series take this value. Its route or site: directly. In it Si49 is bonded to H73, Br81, Si48 and Si41; Si52 is bonded to H76, Br82, Si43 and Si44; Br81 is bonded to Si49; Br82 is bonded to Si52.", "eV": {"r²SCAN+rVV10": -2.86, "HSE06-D3(BJ)": -2.97, "rev-vdW-DF2": -2.63, "RPBE": -1.92, "ωB97M-V": -2.97}, "agreement": "The slab's 4 methods with dispersion agree on the sign, and span 0.34 eV, or 12% of r²SCAN+rVV10's value. RPBE, without dispersion, has the same sign as r²SCAN+rVV10."}], "rate_constants": {"about": "log₁₀ of rates in s⁻¹ over one saddle at one site, by harmonic transition-state theory. Each takes its method's energies, and r²SCAN+rVV10's quantum vibrations of the atoms that the zero-point terms cover, with those under 50 cm⁻¹ raised to that. The spread is that of the methods with dispersion. It isn't the whole error, since tunnelling, other paths, anharmonic motion and the other atoms' entropy are left out. None is given where a barrier is too low for the theory, or from a molecule that the method binds by under 3kT. They haven't been checked against measurements, and aren't rates of growth or etching.", "tables": [{"of": "From the gas over the saddle. It's for a free site and an ideal gas at 1 Torr, and holds while adsorbed molecules mostly desorb again. None is given where they would mostly fill the site.", "rates": [{"celsius": 25, "log10_per_second": {"r²SCAN+rVV10": 0.7, "HSE06-D3(BJ)": -0.5, "rev-vdW-DF2": 1.9, "RPBE": -7.0, "ωB97M-V": -8.1}, "spread_in_decades": 10.0}, {"celsius": 250, "log10_per_second": {"r²SCAN+rVV10": 1.4, "HSE06-D3(BJ)": 0.7, "rev-vdW-DF2": 2.1, "RPBE": -3.0, "ωB97M-V": -3.6}, "spread_in_decades": 5.7}, {"celsius": 600, "log10_per_second": {"r²SCAN+rVV10": 1.9, "HSE06-D3(BJ)": 1.5, "rev-vdW-DF2": 2.3, "RPBE": -0.7, "ωB97M-V": -1.1}, "spread_in_decades": 3.4}]}, {"of": "From the adsorbed complex over the saddle. The molecule can desorb instead, so this doesn't rank gases by how readily they react.", "rates": [{"celsius": 25, "log10_per_second": {"r²SCAN+rVV10": 5.7, "HSE06-D3(BJ)": 3.3, "rev-vdW-DF2": 6.5, "RPBE": null, "ωB97M-V": -0.7}, "spread_in_decades": 7.2}, {"celsius": 250, "log10_per_second": {"r²SCAN+rVV10": 8.6, "HSE06-D3(BJ)": 7.3, "rev-vdW-DF2": 9.1, "RPBE": null, "ωB97M-V": 5.0}, "spread_in_decades": 4.1}, {"celsius": 600, "log10_per_second": {"r²SCAN+rVV10": 10.2, "HSE06-D3(BJ)": 9.4, "rev-vdW-DF2": 10.5, "RPBE": null, "ωB97M-V": null}}]}, {"of": "Backwards from the path's end over the saddle.", "rates": [{"celsius": 25, "log10_per_second": {"r²SCAN+rVV10": -32.5, "HSE06-D3(BJ)": -35.4, "rev-vdW-DF2": -27.6, "RPBE": -24.7, "ωB97M-V": -43.0}, "spread_in_decades": 15.4}, {"celsius": 250, "log10_per_second": {"r²SCAN+rVV10": -13.0, "HSE06-D3(BJ)": -14.7, "rev-vdW-DF2": -10.2, "RPBE": -8.5, "ωB97M-V": -19.0}, "spread_in_decades": 8.8}, {"celsius": 600, "log10_per_second": {"r²SCAN+rVV10": -2.6, "HSE06-D3(BJ)": -3.6, "rev-vdW-DF2": -1.0, "RPBE": 0.0, "ωB97M-V": -6.2}, "spread_in_decades": 5.2}]}]}, "states": {"about": "All of these are r²SCAN+rVV10's, unless a key names another method. An atom's number is its place in the cell, and a bonded neighbour is any atom within about 1.3 times the sum of the covalent radii, which at a saddle can be a mere contact. Energies count from the surface before the step, with any arriving gas far away. An imaginary wavenumber is from DFT's curvature along a direction that the optimiser's model gave, so its size is a lower limit. Stiff vibrations are the harmonic ones above 1300 cm⁻¹, of the atoms around the reacting bonds alone. Bader's charges are left out where their basins were doubtful, and on a slab with covalent bonds between like atoms, where their signs can mislead. Löwdin's are on another scale, and are too positive by the electrons that their orbitals miss, as their mean shows. A slab's gap and edges are those of the whole thin slab at its k-points, surface states and underside included, so they aren't the material's own. Those points omit Γ, so they can overstate even the slab's gap, and serve only to compare states. Where a molecule has no bound empty level, its LUMO is a state of its box. The dipole is the whole cell's, and is positive where its positive end is on top.", "in_order": [{"state": "the surface before the step", "is": "a minimum", "lengths_Å": {"Si49–Si52": 2.41}, "stiff_vibrations_per_cm": [2155, 2162], "bonded_neighbours_Å": {"Si49": "H73 1.49, Si41 2.36, Si48 2.36, Si52 2.41", "Si52": "H76 1.49, Si43 2.36, Si44 2.36, Si49 2.41"}, "loewdin_charges_e": {"Si49": 0.15, "Si52": 0.15, "mean of all atoms": 0.04}, "gap_eV": {"r²SCAN+rVV10": 1.69, "HSE06-D3(BJ)": 2.12}, "band_edges_from_the_vacuum_eV": {"r²SCAN+rVV10": {"highest_filled": -5.24, "lowest_empty": -3.56}, "HSE06-D3(BJ)": {"highest_filled": -5.49, "lowest_empty": -3.37}}, "dipole_e_Å": 0.04}, {"state": "the arriving gas", "is": "a molecule of Br₂", "lengths_Å": {"Br81–Br82": 2.29}, "bonded_neighbours_Å": {"Br81": "Br82 2.29", "Br82": "Br81 2.29"}, "loewdin_charges_e": {"Br81": 0.03, "Br82": 0.03, "mean of all atoms": 0.03}, "homo_lumo_gap_eV": {"r²SCAN+rVV10": 2.65, "HSE06-D3(BJ)": 3.71}}, {"state": "the adsorbed complex", "is": "a minimum off the path, the lowest that was found with the gas whole, which may lie at another site", "energy_eV": -0.36, "lengths_Å": {"Br81–Br82": 2.35, "Br82–H78": 2.1, "Br82–Si54": 3.31}, "stiff_vibrations_per_cm": [2160, 2198], "bonded_neighbours_Å": {"Si54": "H78 1.53, Si45 2.35, Si46 2.35, Si55 2.41", "H78": "Si54 1.53", "Br81": "Br82 2.35", "Br82": "Br81 2.35"}, "loewdin_charges_e": {"Si54": 0.18, "H78": -0.05, "Br81": -0.07, "Br82": 0.03, "mean of all atoms": 0.04}, "gap_eV": {"r²SCAN+rVV10": 1.22, "HSE06-D3(BJ)": 1.8}, "dipole_e_Å": -0.19}, {"state": "the path's start", "is": "a minimum", "energy_eV": -0.26, "lengths_Å": {"Si49–Br81": 5.73, "Si52–Br82": 3.69, "Br81–Br82": 2.3, "Si49–Si52": 2.41}}, {"state": "the saddle", "is": "a saddle", "energy_eV": 0.04, "lengths_Å": {"Si49–Br81": 5.03, "Si52–Br82": 2.71, "Br81–Br82": 2.52, "Si49–Si52": 2.78}, "angles_deg": {"Br82–Br81–Si49": 16, "Si52–Si49–Br81": 74, "Br81–Br82–Si52": 148, "Si49–Si52–Br82": 59}, "imaginary_wavenumber_per_cm": 104, "stiff_vibrations_per_cm": [2163, 2165], "bonded_neighbours_Å": {"Si49": "H73 1.49, Si48 2.36, Si41 2.37, Si52 2.78, Br82 2.71", "Si52": "H76 1.49, Si43 2.36, Si44 2.37, Si49 2.78, Br82 2.71", "Br81": "Br82 2.52", "Br82": "Br81 2.52, Si52 2.71, Si49 2.71"}, "loewdin_charges_e": {"Si49": 0.21, "Si52": 0.21, "Br81": -0.24, "Br82": 0.06, "mean of all atoms": 0.04}, "gap_eV": {"r²SCAN+rVV10": 1.23, "HSE06-D3(BJ)": 1.68}, "dipole_e_Å": -0.51}, {"state": "the path's end", "is": "a minimum", "energy_eV": -2.66, "lengths_Å": {"Si49–Br81": 2.23, "Si52–Br82": 2.23, "Br81–Br82": 3.52, "Si49–Si52": 4.63}, "stiff_vibrations_per_cm": [2138, 2161], "bonded_neighbours_Å": {"Si49": "H73 1.49, Br81 2.23, Si48 2.35, Si41 2.35", "Si52": "H76 1.49, Br82 2.23, Si43 2.34, Si44 2.34", "Br81": "Si49 2.23", "Br82": "Si52 2.23"}, "loewdin_charges_e": {"Si49": 0.41, "Si52": 0.41, "Br81": -0.18, "Br82": -0.18, "mean of all atoms": 0.04}, "gap_eV": {"r²SCAN+rVV10": 1.72, "HSE06-D3(BJ)": 2.15}, "dipole_e_Å": -0.17}]}, "structures": {"about": "Positions in Å of the reacting groups and the atoms that hold them, with the vacuum along +z. The minima and saddles are r²SCAN+rVV10's. The slab is periodic in its plane, so two bonded atoms may be printed a cell apart.", "the path's start": "Si41 4.16 6.72 13.71; Si43 3.99 1.43 13.74; Si44 6.72 4.16 13.71; Si48 1.43 4.00 13.74; Si49 3.23 4.94 14.94; Si52 4.94 3.23 14.94; H73 2.87 5.36 16.33; H76 5.36 2.87 16.33; Br81 1.47 1.46 19.13; Br82 2.82 2.89 17.94", "the saddle": "Si41 4.20 6.70 13.69; Si43 3.99 1.42 13.74; Si44 6.70 4.20 13.69; Si48 1.42 3.99 13.74; Si49 3.10 5.06 15.01; Si52 5.06 3.10 15.01; H73 2.54 5.88 16.12; H76 5.88 2.54 16.12; Br81 2.16 2.15 18.99; Br82 3.26 3.26 17.02", "the path's end": "Si41 4.14 6.78 13.75; Si43 4.02 1.37 13.72; Si44 6.78 4.13 13.72; Si48 1.38 4.01 13.75; Si49 2.37 5.79 14.93; Si52 5.64 2.51 14.97; H73 1.32 6.83 14.71; H76 6.66 1.49 15.33; Br81 2.40 5.76 17.17; Br82 4.88 3.27 16.92"}, "run_times": ["search for the step's paths with the learned potential PET-MAD and D3(BJ) (82 atoms): 2,672 s on 16 vCPUs (AMD EPYC).", "starts for a second search with the learned potential PET-MAD and D3(BJ) (82 atoms): 171 s on 8 vCPUs (AMD EPYC).", "searches for saddles and their ends with a learned potential, and not DFT (82 atoms): 113 s on one shared H100.", "single points on a second search's paths with the learned potential PET-MAD and D3(BJ) (82 atoms): 31 s on 4 vCPUs (AMD EPYC).", "r²SCAN+rVV10 relaxation, with the learned potential PET-MAD choosing the steps, 7 runs (80 to 82 atoms): 22 to 107 s each on 16 vCPUs (AMD EPYC, AMD EPYC 9755).", "r²SCAN+rVV10 single point, with a search for lower electronic states, 10 runs (80 to 82 atoms): 44 to 122 s each on 16 vCPUs (AMD EPYC, Intel Xeon, Intel Xeon 6975P-C).", "r²SCAN+rVV10 relaxation of a molecule in the DFT code, with the learned potential PET-MAD choosing the steps (2 atoms): 9 s on 8 vCPUs (AMD EPYC).", "r²SCAN+rVV10 single point of a molecule in the DFT code, with a search for lower electronic states (2 atoms): 12 s on 8 vCPUs (AMD EPYC).", "r²SCAN+rVV10 search for saddles and their ends in the DFT code, with the learned potential PET-MAD choosing the steps (82 atoms): 1,541 s on 16 vCPUs (Intel Xeon).", "search for the lowest product with the learned potential PET-MAD and D3(BJ) (82 atoms): 228 s on 16 vCPUs (AMD EPYC).", "first guesses at the step's saddles with the learned potential PET-MAD and D3(BJ) (82 atoms): 260 s on 16 vCPUs (AMD EPYC).", "relaxations with a learned potential, and not DFT (82 atoms): 55 s on one shared H100.", "checks of the proposed structures with the learned potential PET-MAD and D3(BJ) (82 atoms): 24 s on 8 vCPUs (AMD EPYC).", "rev-vdW-DF2 single point, with a search for lower electronic states, 2 runs (80 to 82 atoms): 30 to 102 s each on 16 vCPUs (AMD EPYC, AMD EPYC 9755).", "RPBE single point, with a search for lower electronic states, 2 runs (80 to 82 atoms): 33 to 59 s each on 16 vCPUs (AMD EPYC, AMD EPYC 9755).", "HSE06-D3(BJ) single point, with a search for lower electronic states (82 atoms): 14 s on one H100.", "ωB97M-V single point, with a search for lower electronic states (82 atoms): 33 s on one H100.", "rev-vdW-DF2 single point of a molecule in the DFT code, with a search for lower electronic states (2 atoms): 9 s on 8 vCPUs (AMD EPYC).", "RPBE single point of a molecule in the DFT code, with a search for lower electronic states (2 atoms): 5 s on 8 vCPUs (AMD EPYC).", "HSE06-D3(BJ) single point of a molecule in the DFT code, with a search for lower electronic states (2 atoms): 8 s on 8 vCPUs (AMD EPYC).", "ωB97M-V single point of a molecule in the DFT code, with a search for lower electronic states (2 atoms): 19 s on 8 vCPUs (AMD EPYC).", "HSE06-D3(BJ) single point, with a search for lower electronic states (80 atoms): 14 s on one H200.", "ωB97M-V single point, with a search for lower electronic states (80 atoms): 29 s on one H200.", "rev-vdW-DF2 single points on 3 structures in the DFT code, with a search for lower electronic states (82 atoms): 106 s on 16 vCPUs (AMD EPYC).", "RPBE single points on 3 structures in the DFT code, with a search for lower electronic states (82 atoms): 137 s on 16 vCPUs (AMD EPYC).", "HSE06-D3(BJ) single points on 3 structures in the DFT code, with a search for lower electronic states (82 atoms): 49 s on one H200.", "ωB97M-V single points on 3 structures in the DFT code, with a search for lower electronic states (82 atoms): 89 s on one H200.", "r²SCAN+rVV10 force constants by finite differences in the DFT code, 4 runs (80 to 82 atoms): 226 to 600 s each on 16 vCPUs (AMD EPYC, Intel Xeon).", "r²SCAN+rVV10 force constants by finite differences in the DFT code (2 atoms): 21 s on 8 vCPUs (AMD EPYC)."]}